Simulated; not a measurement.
{"formula": "Na2Cr3Cl8", "space_group": "C2/m", "property": "electric field gradients and quadrupole couplings", "method": {"name": "r²SCAN+U+rVV10 (U = 1 eV on Cr)", "program": "dft", "known_error": "In our tests on 74 crystals, none a known magnet or with a U, 83 quadrupole couplings lay typically 10% from the measured ones, but small ones can be far off, and in four salts with nearly degenerate d orbitals Fe's Mössbauer splittings were mostly 1.6 to 3 times too large."}, "notes": ["The gradients are for atoms at rest. Vzz is the tensor's principal value of largest size. A coupling is the size of eQVzz/h, for the isotope's tabulated quadrupole moment Q (Stone, IAEA, INDC(NDS)-0833, 2021). A site's number counts its element's sites in the structure's order.", "The gradients are those of the magnetic state, whose order, uneven filling of the orbitals or slight distortion can give a site a gradient or an asymmetry that the structure's symmetry forbids. Where it makes a site's atoms differ, the largest is given. An NQR line leaves out the hyperfine field of that order, which would split it.", "The remaining notes are on the crystal's structure and ground state.", "In our tests on five chlorides and bromides, the gap in r²SCAN with a U was up to 1.5 eV too narrow.", "r²SCAN+U+rVV10 can choose the wrong magnetic order, or give one to a crystal that really has none."], "caution": "Some of these results are doubtful; see the notes after them.", "values": {"sites": {"Na": {"Vzz_1e21_V_per_m2": -0.54, "asymmetry": 0.61, "isotope": "23Na", "quadrupole_coupling_size_MHz": 1.36, "highest_NQR_line_MHz": 0.721}, "Cr1": {"Vzz_1e21_V_per_m2": -3.12, "asymmetry": 0.07, "isotope": "53Cr", "quadrupole_coupling_size_MHz": 11.3, "highest_NQR_line_MHz": 5.66}, "Cr2": {"Vzz_1e21_V_per_m2": -7.86, "asymmetry": 0.11, "isotope": "53Cr", "quadrupole_coupling_size_MHz": 28.5, "highest_NQR_line_MHz": 14.3}, "Cl1": {"Vzz_1e21_V_per_m2": -4.51, "asymmetry": 0.75, "Vzz_axis": "at 88° to its shortest bond (to Cr)", "isotope": "35Cl", "quadrupole_coupling_size_MHz": 8.92, "highest_NQR_line_MHz": 4.85}, "Cl2": {"Vzz_1e21_V_per_m2": -9.18, "asymmetry": 0.18, "Vzz_axis": "at 87° to its shortest bond (to Cr)", "isotope": "35Cl", "quadrupole_coupling_size_MHz": 18.1, "highest_NQR_line_MHz": 9.12}, "Cl3": {"Vzz_1e21_V_per_m2": -6.61, "asymmetry": 0.91, "Vzz_axis": "at 88° to its shortest bond (to Cr)", "isotope": "35Cl", "quadrupole_coupling_size_MHz": 13.1, "highest_NQR_line_MHz": 7.38}}}, "structure": {"cell": {"a": 13.322, "b": 7.032, "c": 6.72, "beta": 104.84}, "sites": [["Na", "4i", 0.2644, 0, 0.8429], ["Cr", "2a", 0, 0, 0], ["Cr", "4h", 0, 0.2533, 0.5], ["Cl", "4i", 0.112, 0, 0.4336], ["Cl", "4i", 0.3864, 0, 0.5585], ["Cl", "8j", 0.1081, 0.2379, 0.9095]], "relaxed_in": "r²SCAN+U+rVV10 (U = 1 eV on Cr)", "starting_structure": "a calculated one from the Alexandria database"}, "ground_state": {"method": "r²SCAN+U+rVV10", "program": "dft", "energy_above_hull_meV_per_atom": 19, "magnetic_order": "antiferromagnetic"}, "notes_on_the_results": {"notes": ["By Löwdin's projections, Cl1's p orbital along the axis of Vzz holds 1.91 electrons, and the two across it 1.82 each on average; Cl2's p orbital along the axis of Vzz holds 1.95 electrons, and the two across it 1.80 each on average; Cl3's p orbital along the axis of Vzz holds 1.94 electrons, and the two across it 1.85 each on average. These counts move charge from anions to cations, so they compare only between sites with like neighbours, and to about 0.03 electron. In our tests an imbalance of under 0.2 electron followed the gradient poorly.", "Where the asymmetry is near 1, Vzz's sign and axis say little.", "The remaining notes are on the crystal's structure and ground state.", "The electrons with a U may settle in several states, and this is the lowest that a search found in this cell."]}, "run_times": {"this_property": ["r²SCAN+U+rVV10 single point with electric field gradients (26 atoms, 108 k-points, spin-polarised): 1.9 min on 16 vCPUs (Intel Xeon).", "r²SCAN+U+rVV10 single point (26 atoms, 108 k-points, spin-polarised): 96 s on 16 vCPUs (Intel Xeon).", "Together these used 55 vCPU-minutes."]}}